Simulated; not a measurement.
{"formula": "La4CBiSb", "space_group": "Cmcm", "property": "orbital make-up of the electronic states", "method": {"name": "r²SCAN+rVV10, with Löwdin's projections of the states", "program": "our DFT code", "known_error": "In our tests on 61 crystals, our DFT code and VASP agreed within 0.05 eV on a centre and 1 point on a share nine times in ten, but another choice of orbitals often changes a share by 10 to 60% of itself, and typically moves a centre by 0.1 eV, or by 0.3 for an early metal's d and 0.7 for a metal's p."}, "notes": ["Our DFT code projects the states on free atoms' orbitals, made orthogonal by Löwdin's method, and our own script averages over energy, so counts and shares are approximate.", "A shell's centre is the mean energy of the middle 80% of its filled states, over all its element's atoms, and its marks are the means around their 10% and 90% points. Its count includes its share of the bonds, so a formally empty shell has one too.", "Densities of states are of both spins, and are converged to about 5%, except beside narrow peaks and in dips. Those at the Fermi level are averaged over about 0.1 eV, so beside a steep edge they take in its tail.", "The rest of the states lies in shells that aren't named, such as most elements' outer s, or in no orbital, as between the atoms. Most metals' empty p shells aren't projected on, so their neighbours' counts and shares take in part of that weight.", "The d shell of La is wide enough to take in part of the neighbours' states, so its weight in the filled states and at the Fermi level can be too high.", "The f shell of La is empty in the free atom, so its count is mixed in from other states, and its weight in the filled states and at the Fermi level depends much on the projection.", "These states are calculated without spin–orbit coupling, which would split Bi 6p and Sb 5p.", "The remaining notes are on the crystal's structure and ground state.", "r²SCAN+rVV10 can give a metal moments that are too large, or that the real one lacks, and can choose the wrong order."], "values": {"filled_shells": {"La 5d": {"electrons_per_atom": 2.0, "centre_eV": null, "lower_mark_eV": null, "upper_mark_eV": -0.3}, "La 4f": {"electrons_per_atom": 0.2, "centre_eV": -1.74, "lower_mark_eV": -4.7, "upper_mark_eV": -0.3}, "C 2p": {"electrons_per_atom": 3.0, "centre_eV": -2.12, "lower_mark_eV": -3.3, "upper_mark_eV": -1.0}, "Bi 6s": {"electrons_per_atom": 1.6, "centre_eV": -11.0, "lower_mark_eV": -11.2, "upper_mark_eV": -10.8}, "Bi 6p": {"electrons_per_atom": 3.7, "centre_eV": -2.54, "lower_mark_eV": -3.5, "upper_mark_eV": -1.8}, "Sb 5s": {"electrons_per_atom": 1.5, "centre_eV": -9.37, "lower_mark_eV": -9.6, "upper_mark_eV": -9.2}, "Sb 5p": {"electrons_per_atom": 3.8, "centre_eV": -2.63, "lower_mark_eV": -3.5, "upper_mark_eV": -2.0}}, "states_at_the_fermi_level_per_eV_per_atom": 0.55, "mean_states_per_eV_per_atom_in_ranges_from_the_fermi_level": {"−1.5 to 0 eV": 0.36, "−0.3 to 0 eV": 0.5, "0 to 0.3 eV": 0.8, "0 to 1.5 eV": 1.86}, "shares_at_the_fermi_level_percent": {"La 5d": 78, "La 4f": 9, "C 2p": 3, "Bi 6p": 2, "Sb 5p": 2, "the rest": 5}, "states_at_the_fermi_level_per_eV_per_atom_of_its_element": {"La 5d": 0.75, "La 4f": 0.083, "C 2p": 0.13, "Bi 6s": 0.004, "Bi 6p": 0.089, "Sb 5s": 0.005, "Sb 5p": 0.087}}, "structure": {"cell": {"a": 7.071, "b": 17.331, "c": 7.056}, "sites": [["La", "4c", 0, 0.0803, 0.25], ["La", "4c", 0, 0.4139, 0.25], ["La", "8d", 0.25, 0.25, 0], ["C", "4c", 0, 0.2758, 0.25], ["Bi", "4c", 0, 0.6089, 0.25], ["Sb", "4c", 0, 0.8903, 0.25]], "relaxed_in": "r²SCAN+rVV10", "starting_structure": "a calculated one from the Alexandria database"}, "ground_state": {"method": "r²SCAN+rVV10", "program": "our DFT code", "energy_above_hull_meV_per_atom": 52, "magnetic_order": "ferromagnetic"}, "notes_on_the_results": {"notes": ["Part of La 5d lies far down, among the s bands, which pull its lower mark down to −7.2 eV, and can pull its centre too, which comes out at −2.35 eV, so neither is given as a value.", "Energies are from the Fermi level, and states are counted down to −12 eV, or −17 for La 5d, C 2p, Bi 6s, Bi 6p, Sb 5s and Sb 5p. A shell may have gaps between its marks, so its centre is a mean and needn't be a level. Weight in a distant band can pull a mark far out, and the centre too.", "Within 1.5 eV of the Fermi level the density of states, per eV and atom and averaged over about 0.1 eV, is highest (5.40) at +1.40 eV. Within 1.5 eV of the Fermi level it is lowest (0.17) at −0.70 eV."]}, "run_times": {"this_property": ["Our DFT code, r²SCAN+rVV10 single point with density of states (14 atoms, 180 k-points, 10×10×10 k-mesh for the density of states, spin-polarised): 2.7 min on 16 vCPUs (AMD EPYC)."]}}